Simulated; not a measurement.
{"property": "formation energy and charge levels of a defect in a 2D semiconductor or insulator", "host": "monolayer InSe (GaSe type)", "formula": "InSe", "defect": "the atoms of SH on a site of Se", "symbol": "SH_Se", "series": ["Groups on a site of Se, in monolayer InSe, with what is put in changing", "Monolayers with SH on the site of an anion, with the host changing"], "method": "Plane-wave PAW DFT in our DFT code, on a free-standing monolayer that repeats only in its plane, with no symmetry and no vibrations. r²SCAN+rVV10 made 90 rough relaxations in a cell of 36 sites at one k-point, from different sites, remade bonds, random moves and net spins, and from the lowest neutral shapes among 120 relaxations in the learned potential PET-MAD and in another. r²SCAN+rVV10 relaxed the lowest few at each charge in the main cell of 144 sites at Γ, and HSE06, which has no dispersion here, relaxed the lowest few of those, and each charge's shape at the next. r²SCAN+rVV10 also tried HSE06's lowest. rev-vdW-DF2 relaxed only r²SCAN+rVV10's lowest, or failing that HSE06's. Each of these three functionals has its own lattice, which is held. Forces were brought under 0.025 eV/Å. The charges from −2 to +2 were tried. The screened hybrid is a single point on HSE06's structure. It is r²SCAN with a share of exact exchange that follows the sheet's calculated screening, from 14% at short range to 100% at long range. Spin–orbit coupling is only in the values that name it, which are single points with any moment along the normal. Each listed charge's lowest state in the main cell was tested by our DFT code's search for lower electronic states. A charged cell is corrected to a lone defect by our own form of the dielectric-slab correction (after Komsa and others, Phys. Rev. X 4, 031044), with r²SCAN+rVV10's static polarisabilities and the far atoms' potentials.", "lab_check_and_known_error": "This kind missed its lab check for levels, sites and ionisation energies, and passed it for the type of doping. The levels were measured by tunnelling in Mo and W dichalcogenides on substrates, while these sheets are free, and are themselves uncertain by 0.1 to 0.35 eV. With spin–orbit shifts added, HSE06's one-electron levels missed 21 measured depths by 0.30 eV on average (14% of the gap, against a mark of 10%), mostly by being shallower, and ordered 87% of clearly different pairs rightly. Its charge transition levels missed 12 by 0.29 eV (15%), the screened hybrid's by 0.27 (14%), and both ordered only 55% rightly. HSE06 had the measured type of doping in 24 of 26 cases, and the site, shape or spin in 10 of 14, some of them measured on thicker crystals, and two hosts' ionisation energies missed by 3% on average. Before doubtful measurements were set aside those were 25 of 29, 10 of 15 and, for three hosts, 6%. No formation energy was checked against a measurement. In r²SCAN+rVV10, and mostly in Mo and W dichalcogenides, a cell about twice as large moved formation energies and levels by 0.02 eV on average (under 1% of the mean energy or gap), though a shallow carrier's can move by 0.2. In that functional VASP repeated 49 formation energies to 0.02 eV on average (0.7% of their mean size), and 99 levels to under 0.01 eV (0.3% of the gap). In 59 cases from across this kind, a search with three times the starts found an HSE06 state that was over 0.1 eV lower (4% of a typical gap) at 10 of 195 charges, by up to 0.85 eV, though at none in a Mo or W dichalcogenide.", "definitions": "A defect counts as named while its guests stay near their sites and no other atom leaves its own by most of a bond. Other defects of the same atoms, such as swaps, weren't searched in full. Charge transition levels are thermodynamic, between the lowest shapes and spins found at each charge, and include the weakly screened energy of charging a sheet in vacuum. Of the band gaps, only the screened hybrid's and G₀W₀'s have that energy too, so a level just beyond another method's edge (a negative depth) can be inside a free sheet's gap. The screened hybrid's depths can be a few tenths of an eV too large, as its gap is mostly wider than G₀W₀'s and lacks spin–orbit coupling. A substrate or a dielectric would narrow the gap, and make donors and acceptors shallower. A carrier spreads over the cell if its mean weight on the outer half of the atoms is over 60% of that on all. A charge that is only such a carrier isn't counted, and a method that doesn't hold a charge has no value for its levels. A defect that is positive at mid-gap acts as a donor, and one that is negative as an acceptor, while a neutral one may still be a deep trap. There two charges are given where a level lies within 0.1 eV, and a neutral defect's spread carrier counts as given up. The screening length is 2π times the in-plane polarisability. One-electron levels are Kohn–Sham eigenvalues above that method's valence band, aligned by the far atoms with no charge correction. They're among the ten bands on either side of the last filled one, less those that spread over the cell. Without spin or spin–orbit coupling each holds two electrons. HSE06's solid reservoirs have r²SCAN+rVV10's cells, which are scaled to its own minimum unless they hold layers, chains or molecules. In a limit that is rich in one of the host's elements, the monolayer sets the other's, and no further compound is considered. A method in which the monolayer is unstable against its elements has no such limits. Heights count from the bent sheet, and nearest atoms are in Å from the defect's middle, with z along the normal. Moments are Hirshfeld's. A small v is a vacancy.", "notes": ["SH_Se(0) is counted, in r²SCAN+rVV10 and the runs that start from it, with another shape. There: One S lies 0.17 Å inwards from a site of Se, with 3 In at 2.51 and 2.54 (×2) Å. One H lies 0.16 Å from the sheet's middle plane, leaning from its nearest atom, with 1 In at 1.98 Å.", "At the charge +2, r²SCAN+rVV10 didn't hold a further hole at the defect.", "In r²SCAN+rVV10 the level to the charge -2 lies well inside the conduction band, and isn't listed."], "host_values": {"lattice_constants_Å": {"HSE06": [4.039], "r²SCAN+rVV10": [4.007], "rev-vdW-DF2": [4.049]}, "bonds_in_HSE06_Å": {"In–Se": [2.65], "In–In": [2.8]}, "band_gap_eV": {"HSE06": 2.27, "screened hybrid": 3.18, "r²SCAN+rVV10": 2.07, "rev-vdW-DF2": 1.46, "r²SCAN+rVV10 with spin–orbit coupling": 2.05, "G₀W₀ from r²SCAN, on HSE06's structure": 3.02}, "valence_band_from_the_vacuum_eV": {"HSE06": -6.43, "screened hybrid": -6.95, "r²SCAN+rVV10": -6.27, "rev-vdW-DF2": -6.16, "r²SCAN+rVV10 with spin–orbit coupling": -6.24}, "static_screening_length_in_r²SCAN+rVV10_Å": 40.1, "carriers_trapped_by_the_perfect_sheet": {"about": "In the same cells and methods, the sheet with no defect was searched for a pair of holes or of electrons that traps itself, from joined atoms and broken bonds, and in HSE06 for a single carrier, from a few distortions. A positive depth means that they are lower trapped than in the band, and a negative one that the state is metastable. No barrier to trapping was calculated, and none of this was checked against a measurement.", "states": [{"carriers": "a hole", "structure_in_HSE06": "No bond is made or broken. The largest moment is 0.09 μB, on Se.", "transition": "(+1/0)", "above_the_valence_band_eV": {"HSE06": -0.24, "screened hybrid": 0.2}}, {"carriers": "two holes", "structure_in_HSE06": "One In lies 1.09 Å outwards from a site of In, with 3 Se at 2.52 Å. One In lies 1.09 Å outwards from a site of In, with 3 Se at 2.52 Å. Those two sites are 2.80 Å apart, one above the other.", "transition": "(+2/0)", "above_the_valence_band_eV": {"HSE06": -0.41, "screened hybrid": -0.05, "r²SCAN+rVV10": -0.74}}]}, "formation_energy_eV_per_formula_unit": {"HSE06": -1.29, "r²SCAN+rVV10": -1.2, "rev-vdW-DF2": -0.89}}, "formation_energy_when_neutral_eV": {"caution": "Some of these results are doubtful; see the notes after them.", "from α-S, H₂ gas and solid Se (P3_121)": {"HSE06": 1.5, "r²SCAN+rVV10": 1.43, "rev-vdW-DF2": 1.41}, "on the two limits": "They are lower bounds, since a guest's own compounds with the host's elements may form first, which can raise them by several eV.", "In-rich, with S from α-S and H from H₂ gas": {"HSE06": 0.21, "r²SCAN+rVV10": 0.23, "rev-vdW-DF2": 0.52}, "Se-rich, with S from α-S and H from H₂ gas": {"HSE06": 1.5, "r²SCAN+rVV10": 1.43, "rev-vdW-DF2": 1.41}, "notes_on_the_results": {"caution": ["A carrier spreads over the cell, so this value depends on the cell's size. In r²SCAN+rVV10 it moves by +0.01 eV from Γ to the zone's boundary. At the charge 0, r²SCAN+rVV10 has another shape or spin than HSE06, and rev-vdW-DF2 starts from that. In that shape the group has parted."]}}, "charge_with_the_Fermi_level_at_mid_gap": {"HSE06": "+1", "screened hybrid": "+1", "r²SCAN+rVV10": "+1", "rev-vdW-DF2": "+1"}, "charges_stable_within_the_gap": {"HSE06": [1, -1], "screened hybrid": [1, -1]}, "charge_transition_levels": [{"transition": "(+1/0)", "caution": "Some of these results are doubtful; see the notes after them.", "from_the_vacuum_eV": {"HSE06": -4.55, "screened hybrid": -4.51, "r²SCAN+rVV10": -4.65, "rev-vdW-DF2": -4.62, "r²SCAN+rVV10 with spin–orbit coupling": -4.64}, "above_the_valence_band_eV": {"HSE06": 1.88, "screened hybrid": 2.43, "r²SCAN+rVV10": 1.62, "rev-vdW-DF2": 1.54, "r²SCAN+rVV10 with spin–orbit coupling": 1.6}, "below_the_conduction_band_eV": {"HSE06": 0.38, "screened hybrid": 0.75, "r²SCAN+rVV10": 0.45, "rev-vdW-DF2": -0.08, "r²SCAN+rVV10 with spin–orbit coupling": 0.45}, "notes_on_the_results": {"caution": ["A carrier spreads over the cell, so this is a shallow, band-like level whose depth is mostly set by the cell's size, above all in the screened hybrid. In r²SCAN+rVV10 it moves by +0.00 eV from Γ to the zone's boundary. At the charge 0, r²SCAN+rVV10 has another shape or spin than HSE06, and rev-vdW-DF2 starts from that. In that shape the group has parted. In HSE06 the charge 0 is never the lowest (negative U)."]}}, {"transition": "(0/-1)", "caution": "Some of these results are doubtful; see the notes after them.", "from_the_vacuum_eV": {"HSE06": -4.95, "screened hybrid": -5.2, "r²SCAN+rVV10": -5.09, "rev-vdW-DF2": -5.15, "r²SCAN+rVV10 with spin–orbit coupling": -5.09}, "above_the_valence_band_eV": {"HSE06": 1.48, "screened hybrid": 1.74, "r²SCAN+rVV10": 1.18, "rev-vdW-DF2": 1.0, "r²SCAN+rVV10 with spin–orbit coupling": 1.15}, "below_the_conduction_band_eV": {"HSE06": 0.78, "screened hybrid": 1.44, "r²SCAN+rVV10": 0.89, "rev-vdW-DF2": 0.46, "r²SCAN+rVV10 with spin–orbit coupling": 0.9}, "notes_on_the_results": {"caution": ["A carrier spreads over the cell at one of the two charges, so this value depends on the cell's size. In r²SCAN+rVV10 it moves by +0.01 eV from Γ to the zone's boundary. In HSE06 at the charge -1 the group has parted, so this level includes breaking its bond. At the charge 0, r²SCAN+rVV10 has another shape or spin than HSE06, and rev-vdW-DF2 starts from that. In that shape the group has parted. In HSE06 the charge 0 is never the lowest (negative U)."]}}, {"transition": "(+1/-1)", "caution": "Some of these results are doubtful; see the notes after them.", "from_the_vacuum_eV": {"HSE06": -4.75, "screened hybrid": -4.86, "r²SCAN+rVV10": -4.87, "rev-vdW-DF2": -4.89, "r²SCAN+rVV10 with spin–orbit coupling": -4.86}, "above_the_valence_band_eV": {"HSE06": 1.68, "screened hybrid": 2.09, "r²SCAN+rVV10": 1.4, "rev-vdW-DF2": 1.27, "r²SCAN+rVV10 with spin–orbit coupling": 1.38}, "below_the_conduction_band_eV": {"HSE06": 0.58, "screened hybrid": 1.09, "r²SCAN+rVV10": 0.67, "rev-vdW-DF2": 0.19, "r²SCAN+rVV10 with spin–orbit coupling": 0.67}, "notes_on_the_results": {"caution": ["In HSE06 at the charge -1 the group has parted, so this level includes breaking its bond."]}}], "agreement_of_the_methods": "HSE06, r²SCAN+rVV10 and rev-vdW-DF2 agree on the sign of the formation energy from the elements, and span 0.09 eV, or 6% of the largest. HSE06, screened hybrid, r²SCAN+rVV10 and rev-vdW-DF2 agree on its charge at mid-gap. From the vacuum, the 4 functionals' (+1/0) levels span 0.14 eV, or 6% of HSE06's gap. From the vacuum, the 4 functionals' (0/-1) levels span 0.25 eV, or 11% of HSE06's gap. From the vacuum, the 4 functionals' (+1/-1) levels span 0.14 eV, or 6% of HSE06's gap.", "states": [{"charge": 1, "method": "HSE06", "net_spin_μB": 0, "structure": "One S lies 0.49 Å inwards from a site of Se, with 1 H at 1.35 Å and 3 In at 2.70 Å. One H lies 0.85 Å outwards from a site of Se, with 1 S at 1.35 Å.", "Bader_charges_e": ["S -0.56", "H +0.06"], "one_electron_levels_in_the_gap_eV": {"HSE06": [], "r²SCAN+rVV10 with spin–orbit coupling": []}, "charge_correction_eV": 0.7, "nearest_atoms": ["S 0.00 0.00 2.10", "H 0.00 0.00 3.44", "In 0.00 -2.57 1.27", "In 2.22 1.28 1.27", "In -2.23 1.29 1.27", "Se -2.01 3.50 2.64", "Se 2.02 -3.49 2.64", "Se 4.03 0.00 2.64", "Se 2.01 3.49 2.64", "Se -4.03 0.00 2.64", "Se -2.02 -3.49 2.64"], "next_states_found": [{"higher_by_eV": {"HSE06": 0.15}, "net_spin_μB": 0, "structure": "One S lies 0.15 Å inwards and 0.08 Å sideways from a site of Se, with 3 In at 2.45 and 2.57 (×2) Å. One H lies in the sheet's middle plane, in line with a site of In along the normal, with 2 In at 1.90 Å. Of the host's atoms, these have drawn apart: In–In from 2.80 to 3.79 Å."}]}, {"charge": 0, "method": "HSE06", "net_spin_μB": 1, "structure": "One S lies 0.50 Å inwards from a site of Se, with 1 H at 1.34 Å and 3 In at 2.70 Å. One H lies 0.85 Å outwards from a site of Se, with 1 S at 1.34 Å.", "Bader_charges_e": ["S -0.55", "H +0.05"], "electrons_spread_over_the_cell": 1, "one_electron_levels_in_the_gap_eV": {"HSE06": [], "r²SCAN+rVV10 with spin–orbit coupling": ["0.00: filled", "0.55: filled", "1.26: empty"]}, "nearest_atoms": ["S 0.00 0.00 2.09", "H 0.00 0.00 3.43", "In 0.00 -2.56 1.26", "In 2.23 1.28 1.27", "In -2.23 1.29 1.26", "Se -2.02 -3.49 2.64", "Se 2.02 -3.49 2.64", "Se 4.04 0.00 2.64", "Se 2.02 3.50 2.64", "Se -2.01 3.50 2.64", "Se -4.03 0.00 2.64"], "next_states_found": [{"higher_by_eV": {"HSE06": 0.14}, "net_spin_μB": 1, "structure": "One S lies 0.18 Å inwards from a site of Se, with 3 In at 2.51 and 2.54 (×2) Å. One H lies 0.15 Å from the sheet's middle plane, leaning from its nearest atom, with 1 In at 1.96 Å."}, {"higher_by_eV": {"HSE06": 0.14}, "net_spin_μB": 1, "structure": "One S lies 0.19 Å inwards from a site of Se, with 3 In at 2.53 Å. One H lies 0.14 Å from the sheet's middle plane, leaning from its nearest atom, with 1 In at 1.94 Å."}]}, {"charge": -1, "method": "HSE06", "net_spin_μB": 0, "structure": "One S lies 0.18 Å inwards from a site of Se, with 3 In at 2.53 and 2.55 (×2) Å. One H lies 0.72 Å from the sheet's middle plane, in a hollow, with 3 In at 2.11 and 2.25 (×2) Å.", "Bader_charges_e": ["S -0.94", "H -0.55"], "one_electron_levels_in_the_gap_eV": {"HSE06": ["0.06 (×2): filled, 65% on Se, 34% on In", "0.67: filled, 45% on Se, 37% on In, 16% on H"], "r²SCAN+rVV10 with spin–orbit coupling": ["0.06 (×4): filled", "0.69 (×2): filled"]}, "charge_correction_eV": 0.67, "nearest_atoms": ["S 1.02 0.59 2.42", "H -1.02 -0.59 -0.77", "In -2.76 -1.60 -1.39", "In -1.00 1.56 -1.44", "In 0.86 -1.65 -1.44", "In 2.99 1.73 1.34", "In 1.04 -1.72 1.34", "In -0.97 1.76 1.33", "Se -0.99 -3.00 -2.78", "Se -3.09 0.64 -2.79", "Se 1.08 0.62 -2.80", "In -3.06 -1.77 1.37", "Se 5.02 0.59 2.62", "Se 3.02 4.06 2.62", "Se -2.98 0.59 2.61", "Se -0.98 -2.88 2.62", "Se 3.04 -2.89 2.66", "Se -0.98 4.09 2.65"]}], "lowest_neutral_shapes_of_the_search": [{"method": "r²SCAN+rVV10, roughly, in the small cell", "above_the_lowest_eV": 0.0, "net_spin_μB": 1, "structure": "One S lies 0.19 Å inwards from a site of Se, with 3 In at 2.54 Å. One H lies 0.18 Å from the sheet's middle plane, leaning from its nearest atom, with 1 In at 1.96 Å."}, {"method": "r²SCAN+rVV10, roughly, in the small cell", "above_the_lowest_eV": 0.01, "net_spin_μB": 1, "structure": "One S lies 0.15 Å inwards from a site of Se, with 3 In at 2.52 (×2) and 2.54 Å. One H lies 0.12 Å from the sheet's middle plane, leaning from its nearest atom, with 1 In at 2.02 Å."}, {"method": "r²SCAN+rVV10, roughly, in the small cell", "above_the_lowest_eV": 0.01, "net_spin_μB": 1, "structure": "One S lies 0.21 Å outwards and 0.37 Å sideways from a site of Se, with 1 H at 1.37 Å and 2 In at 2.59 Å. From it, that site's other neighbours are 1 In at 3.08 Å. One H lies 1.11 Å beyond the sheet's outer plane of atoms, leaning from its nearest atom, with 1 S at 1.37 Å."}, {"method": "r²SCAN+rVV10, roughly, in the small cell", "above_the_lowest_eV": 0.02, "net_spin_μB": 1, "structure": "One S lies 0.17 Å inwards from a site of Se, with 3 In at 2.54 Å. One H lies in the sheet's middle plane, bridging two atoms, with 2 In at 2.15 and 2.24 Å."}], "run_times": ["r²SCAN+rVV10 single point in our DFT code (36 atoms): 12 s on 4 vCPUs (AMD EPYC).", "r²SCAN+rVV10 rough relaxations of the search, up to eight in turn, in our DFT code, 17 runs (37 atoms): 200 to 2,807 s each on 4 vCPUs (AMD EPYC, Intel Xeon).", "relaxations with a learned potential, and not DFT (37 atoms): 6 s on one shared H100.", "relaxations with the learned potential PET-MAD, and not DFT (37 atoms): 134 s on 16 vCPUs (AMD EPYC).", "r²SCAN+rVV10 single point in our DFT code, 4 runs (144 to 145 atoms): 93 to 338 s each on 16 vCPUs (AMD EPYC, Intel Xeon).", "r²SCAN+rVV10 relaxation in our DFT code, in which at least one calculation stopped for want of memory, 10 runs (145 atoms): 129 to 370 s each on 16 vCPUs (AMD EPYC, AMD EPYC 9755, Intel Xeon).", "r²SCAN+rVV10 relaxation in our DFT code, 10 runs (145 atoms): 21 to 55 s each on one H100.", "r²SCAN+rVV10 relaxation in our DFT code, 4 runs (145 atoms): 214 to 427 s each on 16 vCPUs (AMD EPYC 9755, Intel Xeon).", "HSE06 single point in our DFT code (144 atoms): 19 s on one H100.", "HSE06 relaxation in our DFT code, 11 runs (145 atoms): 19 to 45 s each on one H100.", "HSE06 search for a lower electronic state in our DFT code, 3 runs (145 atoms): 82 to 89 s each on one H100.", "r²SCAN+rVV10 search for a lower electronic state in our DFT code, in which at least one calculation stopped for want of memory, 4 runs (145 atoms): 130 to 731 s each on 16 vCPUs (AMD EPYC, Intel Xeon).", "r²SCAN+rVV10 search for a lower electronic state in our DFT code, 4 runs (145 atoms): 19 to 37 s each on one H100.", "screened hybrid single point in our DFT code (144 atoms): 60 s on one H200.", "screened hybrid single point with a search for a lower electronic state in our DFT code, 3 runs (145 atoms): 94 to 221 s each on one H100.", "rev-vdW-DF2 single point in our DFT code (144 atoms): 96 s on 16 vCPUs (AMD EPYC).", "rev-vdW-DF2 relaxation with a search for a lower electronic state in our DFT code, 3 runs (145 atoms): 443 to 1,724 s each on 16 vCPUs (Intel Xeon).", "r²SCAN+rVV10 spin–orbit single point in our DFT code (144 atoms): 19 s on one H200.", "r²SCAN+rVV10 spin–orbit single point with a search for a lower electronic state in our DFT code, 3 runs (145 atoms): 20 to 66 s each on one H100.", "r²SCAN+rVV10 single point in our DFT code, in which at least one calculation stopped for want of memory (145 atoms): 111 s on 16 vCPUs (AMD EPYC).", "r²SCAN+rVV10 single point in our DFT code (145 atoms): 20 s on one H100."]}